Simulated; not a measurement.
{"formula": "Co2NbGa", "space_group": "Fm-3m", "property": "surface energy and work function", "of": {"face": "(1 1 0)", "termination": "Co2NbGa, with Co2NbGa at 2.09 Å beneath it as cut"}, "method": {"name": "r²SCAN on a slab", "program": "dft", "known_error": "In our r²SCAN tests on four faces of Fe and Ni, work functions were 0.25 to 1.0 eV too low, and Fe's mean surface energy matched measurement; other magnets' are untested."}, "notes": ["The slab was started in the crystal's magnetic order, and no other was tried at the face.", "The surface stress is rough: in our test on one face of a metal, it went from 0.8 to 1.9 N/m with the mesh and the thickness.", "The moments are sizes, for each element's outermost atoms, however deep those lie. Each is within a sphere whose radius is about 0.4 of its atom's shortest bond, so a change in that bond at the face changes the value by that alone.", "The cut breaks 16.1 Co–Co (2.96 Å), 16.1 Co–Ga (2.56 Å), 16.1 Co–Nb (2.56 Å) and 16.1 Nb–Ga (2.96 Å) bonds per nm², for the two new faces together.", "The slab is bare and stoichiometric. A learned potential (PET-OMat) chose its cut and starting positions, from which r²SCAN relaxed it. A reconstruction may have been missed, and no other thickness was tried.", "The remaining notes are on the crystal's structure and ground state.", "r²SCAN can give a metal moments that are too large, or that the real one lacks, and can choose the wrong order."], "structure": {"cell": {"a": 5.924}, "sites": [["Co", "8c", 0.25, 0.25, 0.25], ["Nb", "4a", 0, 0, 0], ["Ga", "4b", 0.5, 0.5, 0.5]], "relaxed_in": "r²SCAN", "starting_structure": "a measured one from the Crystallography Open Database", "slab": {"atoms": 20, "thickness_A": 10.5, "surface_cell": {"a": 4.19, "b": 5.92, "gamma": 90.0}}}, "values": {"surface_energy_J_per_m2": 2.48, "work_function_eV": 4.43, "tensile_surface_stress_averaged_over_directions_N_per_m": 3.4, "outer_atoms_move_out_from_slab_middle_A": {"Co": -0.12, "Nb": 0.0, "Ga": 0.06}, "moment_within_spheres_of_topmost_atoms_μB": {"Co": 1.0}, "their_moment_within_spheres_in_the_crystal_μB": {"Co": 1.18}}, "ground_state": {"method": "r²SCAN", "program": "dft", "energy_above_hull_meV_per_atom": 0, "magnetic_order": "ferromagnetic"}, "run_times": {"this_property": ["The learned potential PET-OMat, first guess at the structure, which DFT may not use (4 atoms): 7 s on 4 vCPUs (Intel Xeon).", "The learned potential PET-OMat, screening and relaxations of candidate slabs, 3 runs (at most 96 atoms): from 16 s (1 face) to 65 s (7 faces) on 16 vCPUs, summing to 98 s.", "r²SCAN relaxation in a fixed cell, 5 runs (spin-polarised, cell with vacuum): from 25 s (12 atoms, 81 k-points, 5 steps) to 98 s (32 atoms, 49 k-points, 5 steps) on 16 vCPUs (AMD EPYC), summing to 4.6 min.", "r²SCAN single point, 7 runs (spin-polarised): from 21 s (12 atoms, 169 k-points, cell with vacuum) to 2.1 min (32 atoms, 100 k-points, cell with vacuum) on 16 vCPUs (AMD EPYC), summing to 6.5 min.", "r²SCAN single point, 3 runs (4 atoms, spin-polarised): from 50 s (3,211 k-points) to 1.7 min (4,030 k-points) on 4 vCPUs (AMD EPYC), summing to 3.5 min.", "Together these used 3.6 vCPU-hours.", "These runs were for 5 cuts of its faces together."]}}